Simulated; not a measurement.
{"formula": "Zn4MnTe5", "space_group": "Cm", "property": "surface energy and band edges", "of": {"face": "(3 0 -2)", "terminations": ["Zn4MnTe5, with Zn4MnTe5 at 2.17 Å beneath it as cut", "Zn4MnTe5, with Zn4MnTe5 at 2.16 Å beneath it as cut"]}, "method": {"name": "r²SCAN+rVV10 on a slab, with HSE06 for the band edges that are marked so", "program": "dft", "known_error": "Magnets with a gap are untested, and on ten faces of other crystals ionisation energies were on average 0.8 eV too low in r²SCAN and 0.4 eV off in HSE06, and up to 1.7 and 1.1 too low."}, "notes": ["The slab was started in the crystal's magnetic order, and no other was tried at the face.", "The moments are sizes, for each element's outermost atoms, however deep those lie. Each is within a sphere whose radius is about 0.4 of its atom's shortest bond, so a change in that bond at the face changes the value by that alone.", "The cut breaks 6.0 Zn–Te (2.63 to 2.64 Å) and 1.5 Mn–Te (2.71 Å) bonds per nm², for the two new faces together.", "The slab's two sides differ, so its energy and stress are their means, and any pair of numbers is in the order of the terminations.", "The slab's atoms weren't shaken in DFT, so any distortion that orders the orbitals at the face may have been missed. In our tests with a U on six faces whose ions have a choice of orbitals, shaking lowered two surface energies, by 12 and 23%.", "The slab is bare and stoichiometric. A learned potential (PET-OMat) chose its cut and starting positions, from which r²SCAN+rVV10 relaxed it, with its middle held. A reconstruction may have been missed.", "The remaining notes are on the crystal's structure and ground state.", "Without a U, the gap in r²SCAN+rVV10 of a compound with moments on an open d shell can be several times too narrow.", "With spin–orbit coupling a gap in r²SCAN+rVV10 is usually too narrow, so it needn't be nearer the real one than the gap without.", "r²SCAN+rVV10 can choose the wrong magnetic order, or give one to a crystal that really has none."], "caution": "The crystal's structure or ground state is in some doubt; see the notes after the results.", "values": {"mean_surface_energy_J_per_m2": 0.46, "ionisation_energy_eV": [5.45, 5.45], "electron_affinity_eV": [3.51, 3.51], "ionisation_energy_hse06_eV": [5.74, 5.74], "electron_affinity_hse06_eV": [3.25, 3.25], "mean_tensile_surface_stress_averaged_over_directions_N_per_m": 0.3, "outer_atoms_move_out_from_slab_middle_A": [{"Te": {"least": 0.16, "greatest": 0.26}, "Zn": -0.56, "Mn": -0.56}, {"Te": {"least": 0.14, "greatest": 0.25}, "Zn": -0.56, "Mn": -0.58}], "moment_within_spheres_of_topmost_atoms_μB": [{"Mn": 4.35}, {"Mn": 4.36}], "their_moment_within_spheres_in_the_crystal_μB": [{"Mn": 4.33}, {"Mn": 4.33}]}, "structure": {"cell": {"a": 14.362, "b": 4.313, "c": 10.618, "beta": 119.38}, "sites": [["Zn", "2a", 0, 0, 0], ["Zn", "2a", 0.1998, 0, 0.7959], ["Zn", "2a", 0.403, 0, 0.6063], ["Zn", "2a", 0.6041, 0, 0.4026], ["Mn", "2a", 0.802, 0, 0.2013], ["Te", "2a", 0.0065, 0, 0.2525], ["Te", "2a", 0.1969, 0, 0.0425], ["Te", "2a", 0.4003, 0, 0.8526], ["Te", "2a", 0.6002, 0, 0.6486], ["Te", "2a", 0.8039, 0, 0.458]], "relaxed_in": "r²SCAN+rVV10", "starting_structure": "a guess, made by putting other elements into another crystal's structure, and relaxing or resizing it with learned potentials", "slab": {"atoms": 160, "thickness_A": 17.3, "surface_cell": {"a": 8.63, "b": 31.0, "gamma": 98.0}}}, "ground_state": {"method": "r²SCAN+rVV10", "program": "dft", "energy_above_hull_meV_per_atom": 11, "magnetic_order": "antiferromagnetic"}, "notes_on_the_results": {"notes": ["The values leave out spin–orbit coupling, which takes the crystal's gap from 1.94 to 1.73 eV, and can move both band edges.", "The remaining notes are on the crystal's structure and ground state.", "The ground state's band edges weren't searched for again with spin–orbit coupling, so its gap with that may be too wide."]}, "run_times": {"this_property": ["The learned potential PET-OMat, first guess at the structure, which DFT may not use (20 atoms): 7 s on 4 vCPUs (AMD EPYC).", "The learned potential PET-OMat, screening and relaxations of candidate slabs, 8 runs: from 8 s (at most 96 atoms) to 4.2 min (at most 96 atoms, 12 faces) on 16 vCPUs, summing to 11 min.", "r²SCAN+rVV10 relaxation in a fixed cell, 3 runs (100 atoms, 2 k-points, spin-polarised, cell with vacuum, 4 steps): 1.7 to 6.5 min each on 16 vCPUs, summing to 9.9 min.", "r²SCAN+rVV10 relaxation in a fixed cell, 3 runs (160 atoms, 2 k-points, spin-polarised, cell with vacuum): from 3.9 min to 6.5 min (both of those: 4 steps) on 32 vCPUs (Intel Xeon), summing to 15 min.", "r²SCAN+rVV10 single point, 28 runs (spin-polarised): from 13 s (20 atoms, 24 k-points) to 17 min (60 atoms, 35 k-points, cell with vacuum) on 16 vCPUs, summing to 2.3 h.", "r²SCAN+rVV10 single point with band energies, 2 runs (spin-polarised): 21 s (20 atoms, 18 k-points, bands at 1 k-point) and 41 min (160 atoms, 2 k-points, bands at 10 k-points, cell with vacuum) on 16 vCPUs (Intel Xeon).", "r²SCAN+rVV10 single point with band energies, 2 runs (160 atoms, spin-polarised, cell with vacuum): 30 min (3 k-points, bands at 11 k-points) and 46 min (4 k-points, bands at 14 k-points) on 32 vCPUs (Intel Xeon).", "HSE06 single point with band energies (20 atoms, 18 k-points, bands at 1 k-point, spin-polarised): 86 s on 32 vCPUs (Intel Xeon).", "HSE06 single point, 3 runs (100 atoms, spin-polarised, cell with vacuum): from 10 min (1 k-point) to 16 min (2 k-points) on 16 vCPUs, summing to 39 min.", "Together these used 114 vCPU-hours.", "These runs were for 8 cuts of its faces together."]}}